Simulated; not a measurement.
{"formula": "EuSO4", "space_group": "Pnma", "property": "phonon spectrum", "method": {"name": "harmonic phonons by finite displacements in r²SCAN", "program": "Our DFT code for the forces and phonopy 4.13 for the interpolation, with our own scripts for the force constants and sums", "known_error": "In our tests of r²SCAN, 11 of 136 crystals with a measured structure had an imaginary mode, and in 7 crystals whose lowest mode was at 20i to 73i cm⁻¹, VASP's lay within 9 cm⁻¹ of it."}, "notes": ["The force constants are from frozen waves at 8 distinct wavevectors, on a superlattice that is at least 10 Å across.", "The LO–TO splitting is from Born charges and ε∞ found by perturbation theory in our DFT code with PBEsol+U, on the crystal as relaxed in PBEsol+U, with a U of 8.8 eV on Eu, so the longitudinal modes and the highest frequency are less sure than the rest.", "The optical frequencies at Γ are without the shift of the longitudinal modes.", "The zone's boundary is listed only where a wave doubles the cell.", "The dispersion's lines are in the reciprocal axes of the conventional cell, and run from Γ up to the wave that doubles the primitive cell. A point with * is interpolated, which is least sure for the lowest branches, and can make a real mode imaginary. At ζ = 0 the longitudinal modes have their shift for that direction.", "A negative frequency is an imaginary one.", "Wavevectors q are in the reciprocal axes of the conventional cell.", "The remaining notes are on the crystal's structure and ground state.", "r²SCAN can make the volume of a compound of divalent Eu 5% too small.", "Going by its formulas, the lowest mixture of competing phases holds more trivalent Eu than the crystal does. r²SCAN binds that ion too weakly, and so puts the crystal too low against that mixture, by up to about 100 meV per atom.", "r²SCAN puts europium's filled 4f states too high, so the real gap may be much wider than r²SCAN's.", "r²SCAN can choose the wrong magnetic order, or give one to a crystal that really has none."], "caution": "Some of these results are doubtful; see the notes after them.", "values": {"has_imaginary_modes": true, "most_imaginary_frequency_cm-1": -18, "most_imaginary_at": "Γ", "highest_frequency_cm-1": 1251, "optical_frequencies_at_gamma_cm-1": [-18, 34, 44, 48, 68, 77, 81, 84, 90, 103, 106, 111, 117, 117, 118, 138, 142, 142, 144, 146, 149, 153, 166, 175, 175, 177, 178, 178, 192, 195, 198, 212, 216, 439, 442, 447, 449, 450, 457, 467, 467, 585, 588, 595, 599, 603, 606, 607, 612, 623, 626, 643, 643, 980, 984, 985, 990, 1054, 1056, 1075, 1082, 1099, 1101, 1119, 1144, 1156, 1173, 1181, 1236], "highest_longitudinal_frequency_at_gamma_cm-1": 1251, "frequencies_at_zone_boundary_cm-1": {"q = (1/2, 0, 1/2)": [14, 14, 45, 45, 70, 70, 70, 70, 71, 71, 90, 90, 112, 112, 114, 114, 119, 119, 140, 140, 145, 145, 151, 151, 155, 155, 175, 175, 177, 177, 195, 195, 202, 202, 209, 209, 437, 437, 447, 447, 453, 453, 464, 464, 589, 589, 601, 601, 604, 604, 609, 609, 636, 636, 641, 641, 984, 984, 985, 985, 1058, 1058, 1076, 1076, 1116, 1116, 1132, 1132, 1169, 1169, 1228, 1228], "q = (1/2, 0, 0)": [15, 15, 46, 46, 51, 51, 57, 57, 76, 76, 89, 89, 99, 99, 113, 113, 114, 114, 134, 134, 143, 143, 147, 147, 155, 155, 184, 184, 186, 186, 194, 194, 198, 198, 227, 227, 440, 440, 449, 449, 456, 456, 463, 463, 586, 586, 597, 597, 607, 607, 608, 608, 635, 635, 644, 644, 981, 981, 988, 988, 1055, 1055, 1079, 1079, 1101, 1101, 1129, 1129, 1168, 1168, 1246, 1246], "q = (0, 0, 1/2)": [20, 20, 35, 35, 58, 58, 69, 69, 81, 81, 94, 94, 100, 100, 118, 118, 123, 123, 142, 142, 148, 148, 151, 151, 156, 156, 171, 171, 178, 178, 185, 185, 206, 206, 215, 215, 436, 436, 447, 447, 456, 456, 464, 464, 589, 589, 601, 601, 604, 604, 612, 612, 625, 625, 644, 644, 984, 984, 986, 986, 1058, 1058, 1076, 1076, 1109, 1109, 1158, 1158, 1169, 1169, 1212, 1212], "q = (0, 1/2, 1/2)": [43, 43, 43, 43, 70, 70, 71, 71, 83, 83, 96, 96, 110, 110, 111, 111, 138, 138, 145, 145, 156, 156, 168, 168, 175, 175, 175, 175, 180, 180, 193, 193, 198, 198, 204, 204, 438, 438, 444, 444, 450, 450, 471, 471, 591, 591, 595, 595, 605, 605, 616, 616, 626, 626, 637, 637, 981, 981, 982, 982, 1078, 1078, 1083, 1083, 1105, 1105, 1159, 1159, 1168, 1168, 1196, 1196], "q = (0, 1/2, 0)": [46, 46, 55, 55, 67, 67, 72, 72, 89, 89, 94, 94, 95, 95, 104, 104, 138, 138, 139, 139, 156, 156, 158, 158, 176, 176, 183, 183, 188, 188, 193, 193, 198, 198, 199, 199, 438, 438, 445, 445, 451, 451, 474, 474, 592, 592, 597, 597, 607, 607, 612, 612, 625, 625, 637, 637, 982, 982, 982, 982, 1078, 1078, 1093, 1093, 1121, 1121, 1137, 1137, 1162, 1162, 1198, 1198], "q = (1/2, 1/2, 0)": [51, 51, 51, 51, 62, 62, 62, 62, 90, 90, 90, 90, 102, 102, 102, 102, 140, 140, 140, 140, 156, 156, 156, 156, 181, 181, 181, 181, 193, 193, 193, 193, 197, 197, 197, 197, 441, 441, 441, 441, 463, 463, 463, 463, 595, 595, 595, 595, 609, 609, 609, 609, 632, 632, 632, 632, 982, 982, 982, 982, 1090, 1090, 1090, 1090, 1116, 1116, 1116, 1116, 1188, 1188, 1188, 1188], "q = (1/2, 1/2, 1/2)": [58, 58, 58, 58, 79, 79, 79, 79, 90, 90, 90, 90, 104, 104, 104, 104, 131, 131, 131, 131, 160, 160, 160, 160, 176, 176, 176, 176, 191, 191, 191, 191, 201, 201, 201, 201, 441, 441, 441, 441, 460, 460, 460, 460, 592, 592, 592, 592, 611, 611, 611, 611, 633, 633, 633, 633, 981, 981, 981, 981, 1078, 1078, 1078, 1078, 1130, 1130, 1130, 1130, 1186, 1186, 1186, 1186]}, "dispersion_cm-1": {"(ζ, 0, 0)": {"ζ = 0": [-18, 0, 0, 0, 34, 44, 48, 68, 77, 81, 85, 90, 103, 107, 117, 117, 118, 125, 138, 142, 142, 146, 147, 149, 153, 166, 175, 175, 177, 178, 192, 195, 198, 212, 216, 234, 439, 442, 447, 449, 450, 457, 467, 467, 585, 588, 595, 599, 603, 606, 607, 612, 626, 642, 643, 643, 980, 984, 985, 990, 1054, 1056, 1075, 1082, 1099, 1101, 1120, 1144, 1156, 1181, 1236, 1251], "ζ = 1/4*": [-12, 17, 28, 34, 45, 49, 49, 65, 70, 79, 82, 92, 103, 111, 113, 115, 116, 124, 124, 143, 143, 146, 148, 148, 149, 160, 178, 179, 182, 186, 192, 194, 195, 208, 220, 232, 439, 441, 449, 450, 450, 459, 463, 466, 585, 587, 596, 598, 605, 606, 607, 611, 629, 640, 643, 645, 981, 983, 986, 989, 1055, 1056, 1076, 1081, 1100, 1102, 1122, 1140, 1160, 1177, 1240, 1250], "ζ = 1/2": [15, 15, 46, 46, 51, 51, 57, 57, 76, 76, 89, 89, 99, 99, 113, 113, 114, 114, 134, 134, 143, 143, 147, 147, 155, 155, 184, 184, 186, 186, 194, 194, 198, 198, 227, 227, 440, 440, 449, 449, 456, 456, 463, 463, 586, 586, 597, 597, 607, 607, 608, 608, 635, 635, 644, 644, 981, 981, 988, 988, 1055, 1055, 1079, 1079, 1101, 1101, 1129, 1129, 1168, 1168, 1246, 1246]}, "(0, ζ, 0)": {"ζ = 0": [-18, 0, 0, 0, 44, 48, 68, 77, 81, 84, 90, 92, 103, 107, 111, 117, 117, 118, 138, 142, 144, 146, 149, 153, 166, 175, 175, 177, 178, 178, 187, 192, 195, 198, 216, 219, 439, 442, 447, 449, 450, 457, 467, 467, 585, 595, 599, 603, 604, 606, 607, 612, 623, 626, 643, 643, 980, 984, 985, 990, 1056, 1075, 1082, 1099, 1101, 1119, 1144, 1145, 1156, 1173, 1181, 1236], "ζ = 1/4*": [26, 37, 43, 44, 60, 64, 68, 70, 81, 82, 92, 94, 97, 103, 104, 122, 126, 128, 129, 146, 158, 159, 163, 164, 168, 168, 169, 179, 180, 181, 182, 194, 196, 199, 209, 213, 438, 442, 443, 448, 454, 460, 462, 472, 588, 595, 598, 599, 606, 609, 610, 611, 623, 626, 639, 640, 980, 983, 983, 987, 1065, 1083, 1084, 1099, 1104, 1123, 1139, 1144, 1157, 1169, 1183, 1223], "ζ = 1/2": [46, 46, 55, 55, 67, 67, 72, 72, 89, 89, 94, 94, 95, 95, 104, 104, 138, 138, 139, 139, 156, 156, 158, 158, 176, 176, 183, 183, 188, 188, 193, 193, 198, 198, 199, 199, 438, 438, 445, 445, 451, 451, 474, 474, 592, 592, 597, 597, 607, 607, 612, 612, 625, 625, 637, 637, 982, 982, 982, 982, 1078, 1078, 1093, 1093, 1121, 1121, 1137, 1137, 1162, 1162, 1198, 1198]}, "(0, 0, ζ)": {"ζ = 0": [-18, 0, 0, 0, 34, 44, 48, 68, 77, 81, 84, 90, 106, 107, 111, 117, 118, 138, 142, 142, 142, 144, 146, 149, 153, 175, 175, 177, 178, 178, 192, 195, 198, 208, 212, 223, 439, 442, 447, 449, 450, 457, 467, 467, 585, 588, 599, 603, 606, 607, 610, 612, 623, 626, 643, 643, 980, 985, 986, 990, 1054, 1056, 1075, 1082, 1101, 1119, 1144, 1156, 1173, 1177, 1181, 1241], "ζ = 1/4*": [-14, 21, 33, 36, 46, 53, 55, 69, 73, 76, 89, 96, 101, 107, 110, 118, 118, 135, 142, 143, 144, 146, 148, 149, 154, 167, 168, 176, 178, 184, 188, 190, 201, 202, 214, 223, 438, 439, 448, 448, 450, 460, 463, 466, 586, 589, 600, 602, 605, 606, 611, 612, 623, 626, 644, 644, 981, 985, 985, 988, 1056, 1057, 1075, 1080, 1103, 1115, 1152, 1156, 1167, 1176, 1192, 1232], "ζ = 1/2": [20, 20, 35, 35, 58, 58, 69, 69, 81, 81, 94, 94, 100, 100, 118, 118, 123, 123, 142, 142, 148, 148, 151, 151, 156, 156, 171, 171, 178, 178, 185, 185, 206, 206, 215, 215, 436, 436, 447, 447, 456, 456, 464, 464, 589, 589, 601, 601, 604, 604, 612, 612, 625, 625, 644, 644, 984, 984, 986, 986, 1058, 1058, 1076, 1076, 1109, 1109, 1158, 1158, 1169, 1169, 1212, 1212]}}, "density_of_states": {"bin_width_cm-1": 100, "percent_of_modes": [18, 29, 4, 0, 11, 5, 12, 0, 0, 6, 6, 9, 2], "percent_imaginary": 0.1}, "mean_frequency_cm-1": null, "zero_point_energy_meV_per_atom": null, "vibrational_entropy_J_per_K_mol_atoms": null, "isochoric_heat_capacity_J_per_K_mol_atoms": null}, "structure": {"cell": {"a": 8.35, "b": 5.353, "c": 6.881}, "sites": [["Eu", "4c", 0.184, 0.25, 0.1569], ["S", "4c", 0.0632, 0.25, 0.6842], ["O", "4c", 0.1961, 0.25, 0.5424], ["O", "4c", 0.406, 0.25, 0.9099], ["O", "8d", 0.0783, 0.0248, 0.8107]], "relaxed_in": "r²SCAN", "starting_structure": "a calculated one from the Materials Project"}, "ground_state": {"method": "r²SCAN", "program": "our DFT code", "energy_above_hull_meV_per_atom": 0, "magnetic_order": "ferromagnetic", "kind_of_order_is_decided_in_this_method": false}, "notes_on_the_results": {"notes": ["There are imaginary modes at 1 of the 8 wavevectors that were calculated. The lowest calculated mode is 18i cm⁻¹ at Γ. It has 72% of its kinetic energy on Eu and 28% on O, and moves the atoms mostly along b. O moves furthest. So the crystal would probably distort at 0 K, unless zero-point motion prevents it. Heat can make such a structure stable, which harmonic phonons can't show.", "The sums over the modes don't count as values, since they need every mode to be real. With every imaginary mode taken as a real one of the same size, the sums over the zone give a mean frequency of 459 cm⁻¹, a zero-point energy of 85.4 meV per atom, and at 298 K an entropy of 22.4 and a heat capacity of 16.8 J/(K·mol of atoms). The lowest gap in the spectrum runs from 234 to 436 cm⁻¹.", "The forces are those of its calculated ferromagnetic order at 0 K.", "The remaining notes are on the crystal's structure and ground state.", "The magnetic order is undecided, since the lowest states are too close to rank with confidence.", "The gap depends on the order: in r²SCAN and on the same k-points, another state, with a net moment of 3.5 μB per formula unit, has a gap that is 0.09 eV wider."]}, "run_times": {"this_property": ["Our DFT code, r²SCAN single point, 94 runs (spin-polarised): from 24 s (24 atoms, 96 k-points) to 2.1 min (48 atoms, 48 k-points) on 16 vCPUs (AMD EPYC), summing to 2.0 h.", "Our DFT code, PBEsol+U single point (24 atoms, 36 k-points, spin-polarised): 18 s on 4 vCPUs (AMD EPYC).", "Our DFT code, PBEsol+U single point (24 atoms, 120 k-points, spin-polarised): 12 s on 16 vCPUs (AMD EPYC).", "Our DFT code, PBEsol+U relaxation (24 atoms, 36 k-points, spin-polarised, 5 steps): 13 s on 16 vCPUs (AMD EPYC).", "Our DFT code, PBEsol+U single point with band energies, 3 runs (24 atoms, 120 k-points, spin-polarised): from 13 s (bands at 15 k-points) to 21 s (bands at 74 k-points) on 16 vCPUs (AMD EPYC), summing to 53 s.", "Our DFT code, PBEsol+U DFPT permittivity and Born charges with their ground state (24 atoms, 36 k-points, further k-points of its own for the field's response, spin-polarised): 31 s on 16 vCPUs (AMD EPYC).", "phonopy, phonon spectrum and thermal properties from given force constants (24 atoms): 10 s on 4 vCPUs (Intel Xeon).", "phonopy, phonon density of states from given force constants (24 atoms): 2 s on 4 vCPUs (Intel Xeon).", "phonopy, phonon dispersion from given force constants (24 atoms): 2 s on 4 vCPUs (Intel Xeon).", "Together these used 33 vCPU-hours."]}}